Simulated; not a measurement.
{"series": "The ions of MoCp₃₋ₙ(OH)ₙ, in the gas", "what_changes": "the number of Cp ligands that OH replaces, n", "about": "These values are gathered from the members' own records, and the series may have further members that aren't given here. A pair of members is compared in the methods that have both. The methods disagree on it if two put it in opposite orders, each by more than any stated margin, and it's otherwise too close to tell if one is within that margin. Signs are counted likewise. A percentage is null where the mean size is within the margin. Agreement between methods doesn't show that they're right.", "quantities": [{"quantity": "the vertical ionisation energy, in eV", "methods_and_checks": ["Single points in PySCF, in a triple-zeta basis with diffuse functions (quadruple zeta for CCSD(T)), on ωB97X-D3(BJ) structures, with a shared spin–orbit shift and, unless the value is vertical, zero-point energy. A member may never have been made. The check that follows covers only the members that are marked as within it. On 24 measured vertical ionisation energies of transition metals' compounds (d⁰ and d¹⁰ halides and oxides, metallocenes and two carbonyls), ωB97M-V is off by a mean of 0.22 eV (2.3%), which passes the limit of 5% that was set beforehand, as do its trends."], "members": [{"member": "MoCp2(OH)", "ωB97M-V": 5.74, "PBE0-D3(BJ)": 5.75, "r²SCAN-D4": 5.71, "B2GP-PLYP-D3(BJ)": 5.57}, {"member": "MoCp(OH)2", "note": "The methods disagree on the spin of MoCp(OH)2: the quartet is lower in PBE0-D3(BJ) and r²SCAN-D4, by up to 0.10 eV. The relaxed MoCp(OH)2 is taken as the doublet in every method.", "ωB97M-V": 6.5, "PBE0-D3(BJ)": 6.28, "r²SCAN-D4": 6.19, "B2GP-PLYP-D3(BJ)": 6.32, "CCSD(T)": 6.45}, {"member": "Mo(OH)3", "ωB97M-V": 8.4, "PBE0-D3(BJ)": 8.37, "r²SCAN-D4": 8.14, "B2GP-PLYP-D3(BJ)": 8.31, "CCSD(T)": 8.4}], "agreement": {"margin": 0.05, "all methods": {"on_each_member's_sign": {"agree": 3, "disagree": 0}, "on_each_pair's_order": {"agree": 3, "disagree": 0}}, "PBE0-D3(BJ) against ωB97M-V": {"on_each_member's_sign": {"agree": 3, "disagree": 0}, "on_each_pair's_order": {"agree": 3, "disagree": 0}, "mean_difference": -0.08, "mean_absolute_difference_as_percent_of_the_mean_size": 1.3, "mean_absolute_difference_in_changes_between_members_as_percent_of_their_mean_size": 8.6}, "r²SCAN-D4 against ωB97M-V": {"on_each_member's_sign": {"agree": 3, "disagree": 0}, "on_each_pair's_order": {"agree": 3, "disagree": 0}, "mean_difference": -0.2, "mean_absolute_difference_as_percent_of_the_mean_size": 2.9, "mean_absolute_difference_in_changes_between_members_as_percent_of_their_mean_size": 10.5}, "B2GP-PLYP-D3(BJ) against ωB97M-V": {"on_each_member's_sign": {"agree": 3, "disagree": 0}, "on_each_pair's_order": {"agree": 3, "disagree": 0}, "mean_difference": -0.147, "mean_absolute_difference_as_percent_of_the_mean_size": 2.1, "mean_absolute_difference_in_changes_between_members_as_percent_of_their_mean_size": 3.4}, "CCSD(T) against ωB97M-V": {"on_each_member's_sign": {"agree": 2, "disagree": 0}, "on_each_pair's_order": {"agree": 1, "disagree": 0}, "mean_difference": -0.025, "mean_absolute_difference_as_percent_of_the_mean_size": 0.3, "mean_absolute_difference_in_changes_between_members_as_percent_of_their_mean_size": 2.6}}}, {"quantity": "the adiabatic ionisation energy, in eV", "methods_and_checks": ["Single points in PySCF, in a triple-zeta basis with diffuse functions (quadruple zeta for CCSD(T)), on ωB97X-D3(BJ) structures, with a shared spin–orbit shift and, unless the value is vertical, zero-point energy. A member may never have been made. Each ion has the lowest form that any start reached. Other isomers weren't searched for, and may lie lower. The check that follows covers only the members that are marked as within it. On 23 measured adiabatic ionisation energies of transition metals' compounds (small oxides, carbonyls, Cp compounds and three monofluorides), ωB97M-V is off by a mean of 0.22 eV (2.9%), which passes the limit of 5% that was set beforehand, as do its trends."], "members": [{"member": "MoCp2(OH)", "ωB97M-V": 5.62, "PBE0-D3(BJ)": 5.61, "r²SCAN-D4": 5.61, "B2GP-PLYP-D3(BJ)": 5.45}, {"member": "MoCp(OH)2", "note": "The methods disagree on the spin of MoCp(OH)2: the quartet is lower in PBE0-D3(BJ) and r²SCAN-D4, by up to 0.10 eV. The relaxed MoCp(OH)2 is taken as the doublet in every method. The methods disagree on the spin of MoCp(OH)2⁺: the triplet is lower in r²SCAN-D4, by up to 0.03 eV. The relaxed MoCp(OH)2⁺ is taken as the singlet in every method.", "ωB97M-V": 6.23, "PBE0-D3(BJ)": 6.24, "r²SCAN-D4": 6.2, "B2GP-PLYP-D3(BJ)": 6.08, "CCSD(T)": 6.18}, {"member": "Mo(OH)3", "note": "The singlet of Mo(OH)3⁺ lies too close to its triplet to be sure of its spin.", "ωB97M-V": 7.51, "PBE0-D3(BJ)": 7.5, "r²SCAN-D4": 7.37, "B2GP-PLYP-D3(BJ)": 7.42, "CCSD(T)": 7.53}], "agreement": {"margin": 0.05, "all methods": {"on_each_member's_sign": {"agree": 3, "disagree": 0}, "on_each_pair's_order": {"agree": 3, "disagree": 0}}, "PBE0-D3(BJ) against ωB97M-V": {"on_each_member's_sign": {"agree": 3, "disagree": 0}, "on_each_pair's_order": {"agree": 3, "disagree": 0}, "mean_difference": -0.00333, "mean_absolute_difference_as_percent_of_the_mean_size": 0.2, "mean_absolute_difference_in_changes_between_members_as_percent_of_their_mean_size": 1.1}, "r²SCAN-D4 against ωB97M-V": {"on_each_member's_sign": {"agree": 3, "disagree": 0}, "on_each_pair's_order": {"agree": 3, "disagree": 0}, "mean_difference": -0.06, "mean_absolute_difference_as_percent_of_the_mean_size": 0.9, "mean_absolute_difference_in_changes_between_members_as_percent_of_their_mean_size": 6.9}, "B2GP-PLYP-D3(BJ) against ωB97M-V": {"on_each_member's_sign": {"agree": 3, "disagree": 0}, "on_each_pair's_order": {"agree": 3, "disagree": 0}, "mean_difference": -0.137, "mean_absolute_difference_as_percent_of_the_mean_size": 2.1, "mean_absolute_difference_in_changes_between_members_as_percent_of_their_mean_size": 4.2}, "CCSD(T) against ωB97M-V": {"on_each_member's_sign": {"agree": 2, "disagree": 0}, "on_each_pair's_order": {"agree": 1, "disagree": 0}, "mean_difference": -0.015, "mean_absolute_difference_as_percent_of_the_mean_size": 0.5, "mean_absolute_difference_in_changes_between_members_as_percent_of_their_mean_size": 5.5}}}, {"quantity": "the adiabatic electron affinity, in eV", "methods_and_checks": ["Single points in PySCF, in a triple-zeta basis with diffuse functions (quadruple zeta for CCSD(T)), on ωB97X-D3(BJ) structures, with a shared spin–orbit shift and, unless the value is vertical, zero-point energy. A member may never have been made. Each ion has the lowest form that any start reached. Other isomers weren't searched for, and may lie lower. The check that follows covers only the members that are marked as within it. On 36 measured adiabatic electron affinities of transition metals' compounds (mostly oxides and carbonyls, with only two halides), ωB97M-V is off by a mean of 0.20 eV (9.8%), which passes the limit of 12% that was set beforehand, as do its trends."], "members": [{"member": "MoCp2(OH)", "ωB97M-V": 0.67, "PBE0-D3(BJ)": 0.69, "r²SCAN-D4": 0.7, "B2GP-PLYP-D3(BJ)": 0.87}, {"member": "MoCp(OH)2", "note": "The methods disagree on the spin of MoCp(OH)2: the quartet is lower in PBE0-D3(BJ) and r²SCAN-D4, by up to 0.10 eV. The relaxed MoCp(OH)2 is taken as the doublet in every method.", "ωB97M-V": 0.78, "PBE0-D3(BJ)": 0.81, "r²SCAN-D4": 0.82, "B2GP-PLYP-D3(BJ)": 0.86, "CCSD(T)": 0.9}, {"member": "Mo(OH)3", "note": "In the reference determinant of CCSD(T), Mo(OH)3⁻ is a mixture of spins (⟨S²⟩ is 2.20, against 2.00 for a pure triplet), which makes CCSD(T) and B2GP-PLYP-D3(BJ) less sure.", "ωB97M-V": 0.73, "PBE0-D3(BJ)": 0.65, "r²SCAN-D4": 0.72, "B2GP-PLYP-D3(BJ)": 0.68, "CCSD(T)": 0.85}], "agreement": {"margin": 0.05, "all methods": {"on_each_member's_sign": {"agree": 3, "disagree": 0}, "on_each_pair's_order": {"agree": 0, "disagree": 1, "too_close_to_tell": 2}}, "PBE0-D3(BJ) against ωB97M-V": {"on_each_member's_sign": {"agree": 3, "disagree": 0}, "on_each_pair's_order": {"agree": 1, "disagree": 0, "too_close_to_tell": 2}, "mean_difference": -0.01, "mean_absolute_difference_as_percent_of_the_mean_size": 6.0, "mean_absolute_difference_in_changes_between_members_as_percent_of_their_mean_size": 100.0}, "r²SCAN-D4 against ωB97M-V": {"on_each_member's_sign": {"agree": 3, "disagree": 0}, "on_each_pair's_order": {"agree": 1, "disagree": 0, "too_close_to_tell": 2}, "mean_difference": 0.02, "mean_absolute_difference_as_percent_of_the_mean_size": 3.7, "mean_absolute_difference_in_changes_between_members_as_percent_of_their_mean_size": 45.5}, "B2GP-PLYP-D3(BJ) against ωB97M-V": {"on_each_member's_sign": {"agree": 3, "disagree": 0}, "on_each_pair's_order": {"agree": 0, "disagree": 1, "too_close_to_tell": 2}, "mean_difference": 0.0767, "mean_absolute_difference_as_percent_of_the_mean_size": 15.1, "mean_absolute_difference_in_changes_between_members_as_percent_of_their_mean_size": 227.3}, "CCSD(T) against ωB97M-V": {"on_each_member's_sign": {"agree": 2, "disagree": 0}, "on_each_pair's_order": {"agree": 0, "disagree": 0, "too_close_to_tell": 1}, "mean_difference": 0.12, "mean_absolute_difference_as_percent_of_the_mean_size": 15.9, "mean_absolute_difference_in_changes_between_members_as_percent_of_their_mean_size": 0.0}}}, {"quantity": "the peak of the total cross section for ionisation by electrons, in Å²", "methods_and_checks": ["The binary-encounter-Bethe (BEB) model, on PySCF's Hartree–Fock orbitals with its threshold moved to DFT's ionisation energy, or on G₀W₀'s levels from ωB97X-D3(BJ). Both have core potentials beyond Ne. On 1 measured peak cross section of a transition metal's compound, BEB on Hartree–Fock's levels is off by 0.30 Å² (2.0%), but that is too few to judge."], "members": [{"member": "MoCp2(OH)", "BEB on Hartree–Fock's levels": 28.8, "BEB on G₀W₀'s levels": 34.0}, {"member": "MoCp(OH)2", "note": "The methods disagree on the spin of MoCp(OH)2: the quartet is lower in PBE0-D3(BJ) and r²SCAN-D4, by up to 0.10 eV. The relaxed MoCp(OH)2 is taken as the doublet in every method.", "BEB on Hartree–Fock's levels": 19.0, "BEB on G₀W₀'s levels": 22.8}, {"member": "Mo(OH)3", "BEB on Hartree–Fock's levels": 9.79, "BEB on G₀W₀'s levels": 11.9}], "agreement": {"BEB on G₀W₀'s levels against BEB on Hartree–Fock's levels": {"on_each_member's_sign": {"agree": 3, "disagree": 0}, "on_each_pair's_order": {"agree": 3, "disagree": 0}, "mean_difference": 3.7, "mean_absolute_difference_as_percent_of_the_mean_size": 19.3, "mean_absolute_difference_in_changes_between_members_as_percent_of_their_mean_size": 16.3}}}, {"quantity": "the mean static electronic polarisability, in Å³", "methods_and_checks": ["ωB97M-V without its VV10 term, in PySCF, with all electrons in x2c-TZVPPall and diffuse functions. The polarisability is the electronic part alone, from the dipole in small static fields. The check that follows covers only the members that are marked as within it. On 16 measured polarisabilities (of hydrides, halides, three metallocenes and OsO4), ωB97M-V is off by a mean of 0.31 Å³ (3.6%), which passes the limit of 6% that was set beforehand, as do its trends."], "members": [{"member": "MoCp2(OH)", "ωB97M-V": 21.1}, {"member": "MoCp(OH)2", "note": "The methods disagree on the spin of MoCp(OH)2: the quartet is lower in PBE0-D3(BJ) and r²SCAN-D4, by up to 0.10 eV. The relaxed MoCp(OH)2 is taken as the doublet in every method.", "ωB97M-V": 14.8}, {"member": "Mo(OH)3", "ωB97M-V": 8.04}]}]}